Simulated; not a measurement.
{"formula": "CuAl2", "space_group": "I4/mcm", "property": "core-level binding energy in X-ray photoemission", "of": {"line": "Cu 2p3/2"}, "method": {"name": "HSE06 without the valence electrons' spin–orbit coupling, with a core electron lifted to the Fermi level on one atom in a supercell of 24 atoms, and the valence electrons relaxed (ΔSCF)", "program": "dft", "known_error": "In our tests without moments, this calculation in HSE06 put 15 measured lines of elements past Ti too low by 0.4 to 2.8 eV, so only differences between one element's crystals should be set against measurements."}, "notes": ["The energies are the calculation's own, with no measured line to set their scale. In the supercell, the DFT code's search for a lower state of the electrons was off. Satellites, vibrations and surfaces are left out.", "The remaining notes are on the crystal's structure and ground state.", "A real form can lie above another if it is made at high pressure or temperature. DFT can also misrank two forms, as r²SCAN puts rutile above anatase, and hcp Co above bcc."], "structure": {"cell": {"a": 5.997, "c": 4.805}, "sites": [["Cu", "4a", 0, 0, 0.25], ["Al", "8h", 0.1594, 0.6594, 0]], "relaxed_in": "r²SCAN", "starting_structure": "a measured one from the Crystallography Open Database"}, "values": {"binding_energy_from_the_fermi_level_eV": 931.67, "counted_from": "the Fermi level"}, "ground_state": {"method": "r²SCAN", "program": "dft", "energy_above_hull_meV_per_atom": 52, "magnetic_order": "none"}, "notes_on_the_results": {"notes": ["The same calculation in plain r²SCAN gives 937.13 eV. Part of that difference is the core's own, and alike in all of the element's crystals.", "The remaining notes are on the crystal's structure and ground state.", "The crystal lies 52 meV per atom above another structure of this formula, one from the Materials Project in space group Fm-3m."]}, "run_times": {"this_property": ["HSE06 single point (6 atoms, 256 k-points): 23 s on 16 vCPUs (AMD EPYC).", "HSE06 ΔSCF core-level binding energy from a ground state and a spin-polarised core-hole run (24 atoms, 4×4×4 k-mesh): 5.0 min on 16 vCPUs (AMD EPYC).", "r²SCAN single point (6 atoms, 256 k-points): 3 s on 4 vCPUs (AMD EPYC).", "r²SCAN ΔSCF core-level binding energy from a ground state and a spin-polarised core-hole run (24 atoms, 4×4×4 k-mesh): 23 s on 16 vCPUs (AMD EPYC).", "Together these used 92 vCPU-minutes."]}}